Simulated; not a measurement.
{"formula": "Y3Sc5S8", "space_group": "R-3m", "property": "relaxed structure and formation energy", "method": {"name": "r²SCAN", "program": "dft", "known_error": "On compounds other than oxides and halides in our tests, it missed measured formation enthalpies by 0.06 eV per atom and volumes by 1.6% on average. Its competing phases and elements may have used any of our builds. Put on one zero, their energies agreed within 0.13 meV per atom in nine of ten, but about one magnetic run in fifty ended in another state."}, "notes": ["A learned potential took the relaxation's first steps, and DFT finished it. No distortion of lower symmetry was looked for, except any that an order of spins or orbitals brings, so the crystal may be unstable against one.", "The hull is built from a list of measured and predicted phases of these elements, in the same method. Most of those were relaxed by a learned potential and then loosely by DFT, which in a few left the potential's cell as it was.", "In our tests the cohesive energies of 22 transition metals missed by 0.4 eV per atom on average, and a compound carries its elements' errors in proportion.", "The states at the Fermi level are averaged over about 0.1 eV.", "A label such as Sc1 counts that element's sites, in the structure's order.", "The formation energy is relative to hcp Y (ferromagnetic in r²SCAN, unlike the real metal; the moments lower that metal by about 40 meV per Y atom), hcp Sc (ferromagnetic in r²SCAN, unlike the real metal; the moments lower that metal by about 40 meV per Sc atom) and orthorhombic S₈.", "Our list of phases has no other structure of this formula, so none was compared."], "structure": {"cell": {"a": 7.548, "c": 18.46}, "sites": [["Y", "9d", 0.5, 0, 0.5], ["Sc", "3a", 0, 0, 0], ["Sc", "3b", 0, 0, 0.5], ["Sc", "9e", 0.5, 0, 0], ["S", "6c", 0, 0, 0.2555], ["S", "18h", 0.163, 0.837, 0.587]], "relaxed_in": "r²SCAN", "before_relaxation": {"source": "a calculated one from the Alexandria database", "space_group": "R-3m", "cell": {"a": 7.562, "c": 18.535}, "sites": [["Y", "9d", 0.5, 0, 0.5], ["Sc", "3a", 0, 0, 0], ["Sc", "3b", 0, 0, 0.5], ["Sc", "9e", 0.5, 0, 0], ["S", "6c", 0, 0, 0.2559], ["S", "18h", 0.1628, 0.8372, 0.5872]]}}, "values": {"formation_energy_eV_per_atom": -2.148, "energy_above_hull_meV_per_atom": 28, "cohesive_energy_eV_per_atom": 5.66, "band_gap_eV": 0.0, "states_at_fermi_level_per_eV_per_atom": 0.53, "unenhanced_sommerfeld_coefficient_mJ_per_K2_per_mol_of_atoms": 1.24, "density_g_per_cm3": 4.09, "volume_Å3_per_atom": 18.98, "magnetic_order": "none", "dimensions_of_bonding": 3, "is_polar": false, "nearest_neighbours_Å": {"Sc–S": 2.61, "Y–S": 2.73}, "neighbours": {"Y": "6 S at 2.73 Å [YS₆ octahedron]", "Sc1": "6 S at 2.67 Å [ScS₆ octahedron]", "Sc2": "6 S at 2.67 Å [ScS₆ octahedron]", "Sc3": "6 S at 2.61 Å [ScS₆ octahedron]", "S1": "3 Sc at 2.61 Å and 3 Y at 2.73 Å", "S2": "4 Sc (2 at 2.61 and 2 at 2.67 Å) and 2 Y at 2.73 Å"}, "shortest_distances_of_other_pairs_Å": {"Y–Sc": 3.77, "Sc–Sc": 3.77, "Y–Y": 3.77}, "lowest_mixture_of_other_formulas": [{"formula": "ScS", "space_group": "P6_3/mmc", "share_of_atoms": 0.625, "formation_energy_eV_per_atom": -2.123, "structure_is_by_analogy": true}, {"formula": "YS", "space_group": "Fm-3m", "share_of_atoms": 0.375, "formation_energy_eV_per_atom": -2.264, "structure_is_from": "the Materials Project"}], "energy_above_that_mixture_meV_per_atom": 28}, "notes_on_the_results": {"notes": ["Through its 6 S, Y shares edges with 4 Y and 8 Sc, and corners with 6 Sc. Through their 6 S, Sc1 and Sc2 each share edges with 6 Y and 6 Sc, and corners with 6 Sc (Sc–S–Sc 176°). Through its 6 S, Sc3 shares edges with 4 Y and 8 Sc, and corners with 6 Y.", "No lower state came from starting with parallel or opposed spins."]}, "run_times": {"relaxation_and_ground_state": ["The learned potential PET-MAD, first guess at the structure, which DFT may not use (16 atoms): 9 s on 4 vCPUs (AMD EPYC).", "r²SCAN single point, 8 runs (16 atoms): from 13 s (5×5×5 k-mesh, light settings) to 22 s (5×5×5 k-mesh, spin-polarised, light settings) on 4 vCPUs, summing to 2.5 min.", "r²SCAN single point, 3 runs (16 atoms): from 9 s (7×7×7 k-mesh) to 11 s (5×5×5 k-mesh, spin-polarised, light settings) on 16 vCPUs (AMD EPYC), summing to 30 s.", "r²SCAN relaxation (16 atoms, 5×5×5 k-mesh, 4 steps): 9 s on 16 vCPUs (AMD EPYC).", "r²SCAN single point with band energies (16 atoms, 196 k-points, bands at 101 k-points): 13 s on 16 vCPUs (AMD EPYC).", "Together these used 24 vCPU-minutes."]}}